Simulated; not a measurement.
{"formula": "Rb2Yb2SbP", "space_group": "P4mm", "property": "effective masses", "method": {"name": "r²SCAN+rVV10 without spin–orbit coupling or phonons, as the bare bands' conductivity masses, averaged over each edge's carriers at 300 K", "program": "The DFT code and BoltzTraP2 26.3.1"}, "notes": ["A carrier's mass is the harmonic mean over directions.", "The distance to the next band is the least at one k-point, among the states within 0.1 eV of the edge.", "Spin–orbit coupling on its heavy atoms can change the masses markedly.", "Values are capped at 50 mₑ. A heavier mass is only rough, and the interpolation's noise can make it far too light.", "Coordinates of k are in the reciprocal axes of the conventional cell.", "The remaining notes are on the crystal's structure and ground state.", "r²SCAN binds trivalent Yb too weakly, by about 0.6 eV for each Yb atom beyond its usual error, and divalent YbCl₂ by 0.4, in our tests against measurement.", "r²SCAN puts ytterbium's filled 4f states too high, so the real gap may be much wider than r²SCAN's.", "With spin–orbit coupling a gap in r²SCAN+rVV10 is usually too narrow, so it needn't be nearer the real one than the gap without."], "caution": "Some of these results are doubtful; see the notes after them.", "values": {"electron_mass_mₑ": 0.87, "electron_masses_by_direction_mₑ": {"in the ab plane": 1.4, "along c": 0.49}, "electron_density_of_states_mass_mₑ": 0.95, "effective_density_of_conduction_states_at_300_K_per_cm3": 2.3e+19, "conduction_bottom_at": "M", "distance_to_the_next_conduction_band_eV": 0.23, "hole_mass_mₑ": "over 50", "hole_masses_by_direction_mₑ": {"in the ab plane": "over 50", "along c": "over 50"}, "hole_density_of_states_mass_mₑ": "over 50", "valence_top_at": "near k = (0.33, 0, 0.5)", "distance_to_the_next_valence_band_eV": 0.0}, "structure": {"cell": {"a": 5.086, "c": 8.225}, "sites": [["Rb", "1a", 0, 0, 0], ["Rb", "1b", 0.5, 0.5, 0.2578], ["Yb", "2c", 0.5, 0, 0.6508], ["Sb", "1a", 0, 0, 0.4344], ["P", "1b", 0.5, 0.5, 0.809]], "relaxed_in": "r²SCAN+rVV10", "starting_structure": "a calculated one from the Open Quantum Materials Database"}, "ground_state": {"method": "r²SCAN+rVV10", "program": "dft", "energy_above_hull_meV_per_atom": 103, "magnetic_order": "none"}, "notes_on_the_results": {"notes": ["The valence band comes within 0.02 eV of its top at M too.", "Holes, whose edge lies at a point near k = (0.33, 0, 0.5): 95 mₑ in the ab plane and 930 along c, with a harmonic mean of 140. Their band comes within 0.02 eV of that edge at M, where the gap counts as direct. Their density-of-states mass, with all bands and valleys, is 86 mₑ. At the edge's own wavevector, the next band lies 0.03 eV lower. Among the states within 0.1 eV of the edge, that vertical distance falls to zero.", "HSE06 puts the conduction bottom at Γ, so the electrons' masses may differ from these.", "HSE06 puts the valence top at M, so the holes' masses may differ from these.", "The gap of these bands, 0.20 eV, is well under HSE06's, 1.58, so their edges may be other states than the real ones, or have other shapes.", "r²SCAN+rVV10 puts ytterbium's filled 4f states too high, so the holes here may be theirs where a real crystal's aren't.", "The remaining notes are on the crystal's structure and ground state.", "Spin–orbit coupling takes the ground state's density of states at the Fermi level from 0.00 to 10.20 per eV per atom."], "on_the_method": {"known_error": "We have no test on bands as narrow as its holes', whose masses depend strongly on the functional, and whose real carriers often hop as small polarons."}}, "run_times": {"this_property": ["r²SCAN+rVV10 single point with band energies, 4 runs (6 atoms, 100 k-points): from 12 s (bands at 16 k-points) to 23 s (bands at 39 k-points) on 4 vCPUs (Intel Xeon), summing to 66 s.", "r²SCAN+rVV10 single point with band energies, 3 runs (6 atoms, 100 k-points): from 14 s to 18 s (both of those: bands at 320 k-points) on 16 vCPUs (Intel Xeon), summing to 49 s.", "BoltzTraP2, band interpolation and Boltzmann transport (6 atoms, 16 bands, 231 irreducible k-points): 21 s on 4 vCPUs (Intel Xeon).", "Together these used 19 vCPU-minutes."]}}